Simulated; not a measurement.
{"formula": "Ca3AsP", "space_group": "P2_1/c", "property": "phonon spectrum", "method": {"name": "harmonic phonons by finite displacements in r²SCAN+rVV10", "program": "The DFT code for the forces and phonopy 4.13 for the interpolation, with our own scripts for the force constants and sums", "known_error": "In our tests of r²SCAN on insulators without moments, the highest optical frequency at Γ, without any longitudinal shift, was typically 1.3% from the measured one (91 crystals) and the entropy at 298 K 1.2% (62), with nine in ten within about 6 and 4%, but one soft polar mode was 30% too low."}, "notes": ["The force constants are from frozen waves at 8 distinct wavevectors, on a superlattice that is at least 15 Å across.", "The LO–TO splitting is from Born charges and ε∞ found by perturbation theory with r²SCAN.", "The optical frequencies at Γ are without the shift of the longitudinal modes.", "The sums over the modes are given whether or not the crystal survives to each temperature, and leave out anharmonicity and thermal expansion.", "An instability between the calculated wavevectors could be missed, as could a weak one to a uniform strain.", "The Debye temperature is that of a Debye spectrum with the same mean frequency, and can lie far from the usual one, which rests on the sound waves.", "The dispersion's lines are in the reciprocal axes of the conventional cell, and run from Γ up to the wave that doubles the primitive cell. A point with * is interpolated, which is least sure for the lowest branches, and can make a real mode imaginary. At ζ = 0 the longitudinal modes have their shift for that direction.", "Wavevectors q are in the reciprocal axes of the conventional cell.", "The remaining notes are on the crystal's structure and ground state.", "The gap in r²SCAN+rVV10 is typically 20 to 30% too narrow, by our tests."], "structure": {"cell": {"a": 8.356, "b": 7.879, "c": 8.093, "beta": 98.26}, "sites": [["Ca", "4e", 0.0609, 0.0098, 0.222], ["Ca", "4e", 0.2769, 0.1103, 0.5876], ["Ca", "4e", 0.3758, 0.6962, 0.4969], ["As", "4e", 0.4169, 0.0746, 0.262], ["P", "4e", 0.056, 0.7187, 0.0111]], "relaxed_in": "r²SCAN+rVV10", "starting_structure": "a calculated one from the Alexandria database"}, "values": {"has_imaginary_modes": false, "highest_frequency_cm-1": 333, "optical_frequencies_at_gamma_cm-1": [76, 81, 92, 94, 96, 98, 106, 107, 115, 118, 124, 124, 129, 129, 138, 139, 140, 141, 141, 144, 151, 152, 156, 160, 163, 164, 171, 172, 172, 178, 178, 178, 179, 186, 187, 196, 200, 202, 207, 207, 208, 208, 219, 226, 227, 227, 231, 245, 250, 261, 264, 269, 269, 274, 278, 300, 301], "highest_longitudinal_frequency_at_gamma_cm-1": 331, "frequencies_at_zone_boundary_cm-1": {"q = (1/2, 0, 0)": [47, 50, 62, 70, 75, 96, 99, 101, 108, 109, 110, 112, 121, 122, 122, 124, 125, 128, 132, 136, 145, 145, 148, 149, 153, 154, 159, 160, 164, 165, 168, 175, 177, 177, 180, 182, 184, 190, 190, 195, 196, 200, 205, 207, 218, 219, 230, 232, 235, 242, 248, 251, 258, 264, 266, 267, 277, 294, 302, 333], "q = (1/2, 1/2, 0)": [47, 47, 83, 83, 95, 95, 98, 98, 106, 106, 111, 111, 124, 124, 124, 124, 127, 127, 135, 135, 143, 143, 146, 146, 154, 154, 160, 160, 164, 164, 171, 171, 177, 177, 182, 182, 190, 190, 193, 193, 205, 205, 210, 210, 214, 214, 224, 224, 234, 234, 246, 246, 255, 255, 272, 272, 289, 289, 312, 312], "q = (0, 1/2, 0)": [48, 48, 65, 65, 87, 87, 103, 103, 109, 109, 113, 113, 121, 121, 128, 128, 131, 131, 135, 135, 142, 142, 147, 147, 150, 150, 154, 154, 166, 166, 176, 176, 177, 177, 184, 184, 189, 189, 200, 200, 204, 204, 212, 212, 216, 216, 230, 230, 236, 236, 243, 243, 258, 258, 268, 268, 283, 283, 308, 308], "q = (0, 0, 1/2)": [55, 55, 58, 58, 86, 86, 93, 93, 108, 108, 111, 111, 116, 116, 125, 125, 132, 132, 134, 134, 145, 145, 154, 154, 160, 160, 160, 160, 165, 165, 172, 172, 176, 176, 185, 185, 196, 196, 202, 202, 206, 206, 210, 210, 213, 213, 226, 226, 229, 229, 241, 241, 259, 259, 275, 275, 290, 290, 302, 302], "q = (1/2, 0, 1/2)": [57, 57, 78, 78, 86, 86, 99, 99, 105, 105, 119, 119, 126, 126, 128, 128, 134, 134, 139, 139, 140, 140, 148, 148, 152, 152, 155, 155, 157, 157, 171, 171, 175, 175, 182, 182, 189, 189, 198, 198, 205, 205, 208, 208, 213, 213, 226, 226, 227, 227, 241, 241, 259, 259, 283, 283, 300, 300, 301, 301], "q = (0, 1/2, 1/2)": [71, 71, 74, 74, 76, 76, 90, 90, 102, 102, 109, 109, 123, 123, 130, 130, 134, 134, 139, 139, 142, 142, 149, 149, 152, 152, 164, 164, 167, 167, 174, 174, 177, 177, 186, 186, 193, 193, 198, 198, 204, 204, 208, 208, 217, 217, 234, 234, 240, 240, 242, 242, 264, 264, 264, 264, 279, 279, 299, 299], "q = (1/2, 1/2, 1/2)": [72, 72, 78, 78, 93, 93, 103, 103, 106, 106, 113, 113, 116, 116, 119, 119, 132, 132, 141, 141, 145, 145, 148, 148, 156, 156, 162, 162, 162, 162, 168, 168, 176, 176, 177, 177, 192, 192, 194, 194, 201, 201, 211, 211, 223, 223, 223, 223, 239, 239, 245, 245, 261, 261, 264, 264, 290, 290, 305, 305]}, "dispersion_cm-1": {"(ζ, 0, 0)": {"ζ = 0": [0, 0, 0, 76, 81, 92, 94, 96, 98, 106, 107, 115, 118, 124, 124, 129, 129, 138, 139, 140, 141, 141, 144, 151, 152, 156, 161, 163, 163, 172, 172, 173, 178, 178, 179, 186, 187, 196, 197, 200, 204, 207, 207, 208, 208, 219, 226, 227, 227, 231, 245, 250, 261, 264, 269, 269, 274, 300, 301, 331], "ζ = 1/4*": [27, 30, 60, 73, 79, 83, 95, 98, 102, 108, 109, 115, 119, 121, 121, 124, 132, 132, 136, 139, 143, 146, 150, 152, 152, 156, 158, 161, 167, 168, 170, 171, 174, 180, 181, 183, 187, 191, 194, 197, 198, 202, 207, 212, 213, 218, 226, 231, 232, 237, 247, 250, 259, 263, 268, 269, 275, 298, 301, 332], "ζ = 1/2": [47, 50, 62, 70, 75, 96, 99, 101, 108, 109, 110, 112, 121, 122, 122, 124, 125, 128, 132, 136, 145, 145, 148, 149, 153, 154, 159, 160, 164, 165, 168, 175, 177, 177, 180, 182, 184, 190, 190, 195, 196, 200, 205, 207, 218, 219, 230, 232, 235, 242, 248, 251, 258, 264, 266, 267, 277, 294, 302, 333]}, "(0, ζ, 0)": {"ζ = 0": [0, 0, 0, 76, 81, 93, 96, 96, 98, 106, 107, 115, 119, 124, 124, 129, 129, 138, 139, 140, 141, 143, 144, 151, 152, 160, 162, 163, 171, 172, 172, 172, 178, 178, 178, 179, 186, 187, 197, 200, 202, 207, 208, 208, 210, 220, 226, 227, 231, 245, 250, 252, 261, 264, 269, 269, 278, 300, 301, 303], "ζ = 1/4*": [28, 34, 48, 76, 85, 87, 95, 99, 104, 106, 111, 114, 122, 123, 127, 129, 130, 132, 134, 138, 139, 144, 145, 148, 151, 155, 161, 164, 164, 171, 173, 175, 176, 178, 181, 182, 185, 192, 200, 201, 202, 207, 209, 210, 215, 216, 219, 231, 233, 241, 247, 247, 261, 264, 265, 270, 279, 293, 303, 308], "ζ = 1/2": [48, 48, 65, 65, 87, 87, 103, 103, 109, 109, 113, 113, 121, 121, 128, 128, 131, 131, 135, 135, 142, 142, 147, 147, 150, 150, 154, 154, 166, 166, 176, 176, 177, 177, 184, 184, 189, 189, 200, 200, 204, 204, 212, 212, 216, 216, 230, 230, 236, 236, 243, 243, 258, 258, 268, 268, 283, 283, 308, 308]}, "(0, 0, ζ)": {"ζ = 0": [0, 0, 0, 76, 84, 92, 94, 96, 98, 106, 108, 115, 118, 124, 124, 129, 129, 138, 139, 141, 141, 141, 144, 151, 152, 156, 161, 163, 163, 171, 172, 174, 178, 178, 179, 185, 187, 196, 200, 200, 204, 207, 207, 208, 215, 219, 226, 227, 227, 231, 247, 261, 264, 269, 269, 274, 277, 289, 300, 301], "ζ = 1/4*": [29, 30, 51, 74, 83, 90, 92, 98, 99, 102, 109, 112, 118, 125, 127, 128, 130, 134, 135, 139, 143, 145, 148, 152, 153, 159, 160, 162, 163, 169, 171, 172, 175, 180, 185, 188, 191, 195, 199, 201, 205, 205, 208, 209, 212, 216, 223, 227, 233, 234, 240, 248, 259, 265, 273, 277, 284, 290, 300, 302], "ζ = 1/2": [55, 55, 58, 58, 86, 86, 93, 93, 108, 108, 111, 111, 116, 116, 125, 125, 132, 132, 134, 134, 145, 145, 154, 154, 160, 160, 160, 160, 165, 165, 172, 172, 176, 176, 185, 185, 196, 196, 202, 202, 206, 206, 210, 210, 213, 213, 226, 226, 229, 229, 241, 241, 259, 259, 275, 275, 290, 290, 302, 302]}}, "density_of_states": {"bin_width_cm-1": 20, "percent_of_modes": [0, 1, 2, 3, 6, 9, 12, 12, 12, 10, 10, 7, 5, 5, 3, 3, 0]}, "mean_frequency_cm-1": 173, "mean_frequency_by_element_cm-1": {"Ca": 171, "As": 132, "P": 220}, "debye_temperature_of_the_mean_frequency_K": 332, "widest_gap_cm-1": 0, "zero_point_energy_meV_per_atom": 32.2, "vibrational_free_energy_meV_per_atom": {"50 K": 32, "100 K": 29, "200 K": 11, "298 K": -18, "600 K": -148, "1000 K": -380}, "vibrational_entropy_J_per_K_mol_atoms": {"50 K": 2.7, "100 K": 10.1, "200 K": 23.2, "298 K": 32.2, "600 K": 49.1, "1000 K": 61.7}, "isochoric_heat_capacity_J_per_K_mol_atoms": {"50 K": 6.2, "100 K": 15.3, "200 K": 21.7, "298 K": 23.4, "600 K": 24.5, "1000 K": 24.8}, "isochoric_specific_heat_at_298_K_J_per_g_K": 0.517, "mean_on_site_force_constant_N_per_m": {"Ca": 77, "As": 86, "P": 96}, "rms_displacement_along_one_axis_at_298_K_Å": {"Ca": 0.106, "As": 0.098, "P": 0.096}, "rms_displacement_along_one_axis_at_0_K_Å": {"Ca": 0.054, "As": 0.045, "P": 0.054}, "rms_displacement_by_axis_at_298_K_Å": {"Ca": {"a": 0.098, "b": 0.108, "c": 0.11}, "As": {"a": 0.09, "b": 0.104, "c": 0.1}, "P": {"a": 0.096, "b": 0.092, "c": 0.097}}}, "ground_state": {"method": "r²SCAN+rVV10", "program": "dft", "energy_above_hull_meV_per_atom": 36, "magnetic_order": "none"}, "notes_on_the_results": {"notes": ["The zone's boundary is listed only where a wave doubles the cell. The softest mode there has 51% of its kinetic energy on As and 48% on Ca, and moves the atoms mostly along c. Ca moves furthest.", "The spectrum has no gap wider than 6 cm⁻¹."]}, "run_times": {"this_property": ["r²SCAN+rVV10 single point, 139 runs: from 12 s (20 atoms, 4×4×4 k-mesh) to 2.6 min (40 atoms, 32 k-points) on 16 vCPUs, summing to 2.2 h.", "r²SCAN DFPT permittivity and Born charges with their ground state (20 atoms, 48 k-points, further k-points of its own for the field's response): 54 s on 16 vCPUs (AMD EPYC).", "phonopy, phonon spectrum and thermal properties from given force constants (20 atoms): 4 s on 4 vCPUs (AMD EPYC).", "phonopy, phonon density of states from given force constants (20 atoms): 2 s on 4 vCPUs (AMD EPYC).", "phonopy, phonon dispersion from given force constants (20 atoms): 2 s on 4 vCPUs (AMD EPYC).", "Together these used 35 vCPU-hours."]}}